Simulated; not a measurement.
{"formula": "Zr3Rh2PdZnAl2", "space_group": "Amm2", "property": "optical response and colour of a metal", "method": {"name": "r²SCAN", "program": "dft", "known_error": "In our tests on 21 metals, its reflectance near 633 nm missed the measured one by 4 percentage points in the median, but by 19 to 28 in copper, TiN and AuAl₂, and in an earlier test by 38 in VN."}, "notes": ["The spectrum is that of independent particles, without local fields or spin–orbit coupling. The free electrons' damping isn't calculated, but taken as 0.1 eV. The transitions between bands are smeared by 0.1 eV, and their lifetimes, which would smooth peaks and dips, are left out.", "A reflectance is a flat surface's at normal incidence, and the colour is that of its mirror reflection in daylight. They and ε are means over polarisations. The film is free-standing and has that mean ε, and the sunlight is AM1.5G. The sphere is far smaller than the wavelength, and a value for a range is a mean over photon energy.", "The lowest plasmon is taken as the first energy at which ε₁ rises through zero with an ε₂ under 2, or under 5 if that zero is sharp. The strongest peak of energy loss can lie far higher. Over 8 eV ε₁ often grazes zero, so the plasmon can be many eV wide, and another zero could have counted. Its energy hasn't been tested against measurement."], "structure": {"cell": {"a": 3.43, "b": 12.399, "c": 7.259}, "sites": [["Zr", "2a", 0, 0, 0], ["Zr", "4d", 0, 0.2015, 0.3811], ["Rh", "4e", 0.5, 0.1705, 0.0828], ["Pd", "2a", 0, 0, 0.5871], ["Zn", "2b", 0.5, 0, 0.3179], ["Al", "4e", 0.5, 0.1283, 0.7195]], "relaxed_in": "r²SCAN", "starting_structure": "a calculated one from the Open Quantum Materials Database"}, "values": {"unscreened_plasma_energy_of_free_electrons_eV": 3.26, "least_unscreened_plasma_energy_over_polarisations_eV": 2.16, "polarisation_of_plasmon_and_onset": "along a", "lowest_plasmon_eV": 15.56, "interband_onset_eV": null, "reflectance_percent": {"450 nm": 52, "550 nm": 58, "633 nm": 57, "650 nm": 58}, "permittivity_at_633_nm": {"ε1": 2.2, "ε2": 26}, "interband_ε2": {"0.5 eV": 79, "0.75 eV": 31, "1 eV": 31, "1.25 eV": 24, "1.5 eV": 27, "2 eV": 26, "3 eV": 15, "5 eV": 10}, "colour_CIELAB": {"L*": 81, "a*": -3, "b*": 4, "C*": 5}, "sunlight_absorbed_by_an_opaque_piece_percent": 42, "daylight_through_a_10_nm_film_percent": 17, "width_of_hyperbolic_range_eV": 0.0, "absorption_of_a_small_sphere_in_water_um2_per_um3": {"400 to 700 nm": 13, "700 to 1350 nm": 4.6}, "mean_interband_ε2_from_800_to_2500_nm": 32}, "ground_state": {"method": "r²SCAN", "program": "dft", "energy_above_hull_meV_per_atom": 1, "magnetic_order": "none"}, "notes_on_the_results": {"notes": ["The free electrons' plasma energy is 3.26 eV (4.6 along a, 2.2 along b and 2.5 along c). The plasmon is given for light polarised along a, where the crystal conducts best. That polarisation's ε₁ first rises through zero at 1.25 eV, but with an ε₂ of 21 that is too damped to count as a plasmon. The lowest zero that is sharp, or has little loss, is the plasmon at 15.56 eV.", "Up to 8 eV, the mean ε₂ of the transitions between bands has a local peak of 30 at 1.7 eV. For light polarised along a, the ε₂ of the transitions between bands is already over 1 at 0.3 eV, the lowest energy that is looked at, so no onset is given. A clear window, in which it stays under 1 just above the plasmon, is looked for only where the plasmon lies under 5 eV.", "At 633 nm, by axis, ε is −0.99 + 21i along a, 2.1 + 28i along b and 5.6 + 31i along c. Depending on the polarisation, it reflects 56% along a, 58% along b and 58% along c, a contrast of 2 points.", "The absorption of a small sphere of it in water has no strong, clear peak between 0.5 and 5 eV, but rises to 50 μm² per μm³ by 5 eV. The sphere's plasmon needs ε₁ near −3.5 and a small ε₂.", "From 2.57 eV to 3.56 eV, ε₁ is negative for one polarisation and positive for another, and that is the widest of several such stretches. But to count as hyperbolic it has to be larger in size than ε₂ in both, and no such range is 0.05 eV wide. Within that stretch it comes nearest at 3.04 eV, where ε is 3.0 + 16i along a, −3.6 + 14i along b and −3.2 + 14i along c."]}, "run_times": {"this_property": ["r²SCAN single point with independent-particle optics (9 atoms, 396 k-points, 99-point k-mesh for the optics, 132 bands, k·p interpolation between the k-points): 1.7 min on 4 vCPUs (AMD EPYC)."]}}